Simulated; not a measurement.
{"formula": "Ti3O5", "space_group": "Cmc2_1", "property": "relaxed structure and formation energy", "method": {"name": "r²SCAN+U (U = 1.4 eV on Ti)", "program": "dft", "known_error": "On oxides and halides with a U in our tests, it missed measured formation enthalpies by 0.03 eV per atom and volumes by 1% on average."}, "notes": ["A learned potential took the relaxation's first steps, and DFT finished it. No distortion of lower symmetry was looked for, except any that an order of spins or orbitals brings, so the crystal may be unstable against one.", "The hull is built from a list of measured and predicted phases of these elements, in the same method. Most of those were relaxed by a learned potential and then loosely by DFT, which in a few left the potential's cell as it was.", "The energies of the metals with a U, and of O₂, F₂ and Cl₂, each have a shift that is fitted to measured formation enthalpies.", "A label such as Ti1 counts that element's sites, in the structure's order.", "The formation energy is relative to Ti's fitted energy and O₂'s fitted energy.", "Its gap is called direct or indirect in the zone of the magnetic cell, which is twice as large as the crystal's primitive cell and folds its bands.", "In our tests on six oxides and oxyhalides of Ti or V with one d electron, the gap in r²SCAN with a U was 0.1 to 0.7 eV too narrow in three, but about 0.8 too wide in the three whose measured gaps are only 0.1 to 0.2 eV.", "r²SCAN+U can choose the wrong magnetic order, or give one to a crystal that really has none.", "A U can give moments to a compound with one d electron that really has none, as it does the metal SrVO₃, and VO₂, whose ions really pair.", "With a U, an order of the d orbitals can distort a crystal far more than it really does."], "caution": "Some of these results are doubtful; see the notes after them.", "structure": {"cell": {"a": 3.784, "b": 9.983, "c": 10.021}, "sites": [["Ti", "4a", 0, 0.1309, 0], ["Ti", "4a", 0, 0.1354, 0.376], ["Ti", "4a", 0, 0.1947, 0.6881], ["O", "4a", 0, 0.0427, 0.5575], ["O", "4a", 0, 0.0556, 0.8215], ["O", "4a", 0, 0.2268, 0.1785], ["O", "4a", 0, 0.3122, 0.8702], ["O", "4a", 0, 0.3171, 0.5057]], "relaxed_in": "r²SCAN+U (U = 1.4 eV on Ti)", "before_relaxation": {"source": "a calculated one from the Materials Project", "space_group": "Cmcm", "cell": {"a": 3.771, "b": 9.828, "c": 10.012}, "sites": [["Ti", "4c", 0, 0.1994, 0.25], ["Ti", "8f", 0, 0.1302, 0.5581], ["O", "4c", 0, 0.7709, 0.25], ["O", "8f", 0, 0.0521, 0.1226], ["O", "8f", 0, 0.3173, 0.0678]]}}, "values": {"formation_energy_eV_per_atom": -3.22, "energy_above_hull_meV_per_atom": 0, "band_gap_eV": 0.59, "gap_is_direct": false, "least_direct_gap_eV": 0.84, "density_g_per_cm3": 3.92, "volume_Å3_per_atom": 11.83, "magnetic_order": "antiferromagnetic", "kind_of_order_is_decided_in_this_method": true, "net_moment_μB_per_formula_unit": 0.0, "dimensions_of_bonding": 3, "is_polar": true, "nearest_neighbours_Å": {"Ti–O": 1.83}, "neighbours": {"Ti1": "6 O at 1.83 to 2.23 Å [TiO₆ octahedron, uneven bonds, angles 77 to 104°]", "Ti2 and Ti3": "6 O at 1.93 to 2.23 Å", "O1 and O2": "3 Ti at 1.83 to 2.04 Å", "O3 and O4": "4 Ti at 1.96 to 2.23 Å", "O5": "4 Ti (2 at 1.96, 1 at 2.20 and 1 at 2.23 Å, the nearest two 149° apart)"}, "shortest_distances_of_other_pairs_Å": {"Ti–Ti": 2.94}, "lowest_mixture_of_other_formulas": [{"formula": "Ti4O7", "space_group": "P1", "share_of_atoms": 0.688, "formation_energy_eV_per_atom": -3.238, "structure_is_from": "the Materials Project"}, {"formula": "Ti2O3", "space_group": "Immm", "share_of_atoms": 0.312, "formation_energy_eV_per_atom": -3.146, "structure_is_from": "OQMD"}], "energy_above_that_mixture_meV_per_atom": -11}, "measured": ["Measured on Ti3O5 (C2/m): band gap 0.3 eV (single crystal, 295 K, onset of optical conductivity from polarized reflectivity).", "Measured on Ti3O5 (C2/m): band gap 0.14 eV.", "Measured on Ti3O5 (C2/m): density 4.24 g/cm³ (298 K).", "Measured on Ti3O5 (monoclinic, C2/m): density 4.24 g/cm³ (theoretical density).", "Measured on Ti3O5 (monoclinic, C2/m): density 4.24 g/cm³ (X-ray density).", "Measured on Ti3O5 (C2/m): formation enthalpy -2459 kJ/mol (298 K, Kubaschewski thermochemical tables).", "Measured on Ti3O5 (Cmcm): volume 10.77 Å³/atom (diffraction)."], "notes_on_the_results": {"notes": ["The crystal's relaxation began in space group Cmcm with 16 atoms in the primitive cell, and didn't keep that symmetry.", "Another structure of this formula, one from the Materials Project in space group C2/m, lies 9 meV per atom above the crystal.", "Occupations of the d shells' natural orbitals, out of 1 for each spin, with U = 1.4 eV on Ti: Ti3, majority 0.93, 0.24, 0.19, 0.14, 0.12 and minority 0.21, 0.18, 0.12, 0.10, 0.08; Ti2, majority 0.93, 0.24, 0.19, 0.14, 0.11 and minority 0.21, 0.19, 0.12, 0.10, 0.07; Ti1, majority 0.30, 0.28, 0.25, 0.16, 0.15 and minority 0.29, 0.27, 0.18, 0.15 × 2.", "The electrons with a U may settle in several states, and this is the lowest that a search found in this cell. The orbitals with a U have less symmetry than the starting structure, and the atoms were free to follow."]}, "run_times": {"relaxation_and_ground_state": ["r²SCAN+U single point, 9 runs: from 16 s (16 atoms, 96 k-points, light settings) to 64 s (32 atoms, 12 k-points, spin-polarised, light settings) on 4 vCPUs (AMD EPYC), summing to 6.1 min.", "r²SCAN+U single point, 14 runs (spin-polarised): from 16 s (16 atoms, 96 k-points, light settings) to 2.2 min (32 atoms, 96 k-points) on 16 vCPUs, summing to 9.3 min.", "r²SCAN+U search for the lowest filling of the orbitals, 3 runs (spin-polarised, light settings): from 43 s (32 atoms, 6 k-points) to 4.0 min (16 atoms, 24 k-points) on 4 vCPUs (AMD EPYC), summing to 5.8 min.", "r²SCAN+U relaxation, 3 runs (spin-polarised): from 21 s (16 atoms, 96 k-points, 2 steps) to 6.6 min (32 atoms, 48 k-points, 6 steps) on 16 vCPUs (AMD EPYC), summing to 11 min.", "r²SCAN+U single point with band energies, 3 runs (32 atoms, 96 k-points, spin-polarised): from 66 s (bands at 33 k-points) to 4.3 min (bands at 81 k-points) on 16 vCPUs, summing to 6.5 min.", "Together these used 7.9 vCPU-hours."]}}